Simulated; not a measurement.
{"formula": "NbAgIn2", "space_group": "P4/mmm", "property": "plasma frequency and Fermi velocity", "method": {"name": "r²SCAN", "program": "The DFT code and BoltzTraP2 26.3.1", "known_error": "In our tests on 28 metals, its plasma frequencies missed the measured ones by 13% in the median and were mostly too high, most of all in the magnets Fe and FeSn, at 1.7 and 2.6 times the measured."}, "notes": ["BoltzTraP2 interpolated the bands from 250 irreducible k-points. The sums over the Fermi surface are at 300 K, without spin–orbit coupling. The plasma frequency is Drude's, unscreened. All electrons are taken to have one mean free path λ, which isn't calculated. Correlations that make electrons heavier are left out."], "values": {"plasma_frequency_eV": 4.12, "rms_fermi_velocity_1e5_m_per_s": 7.14, "resistivity_times_mean_free_path_1e-16_ohm_m2": 22.7, "lowest_plasma_frequency_eV": 4.05, "highest_plasma_frequency_eV": 4.25, "resistivity_times_mean_free_path_along_best_axis_1e-16_ohm_m2": 21.9, "resistivity_times_mean_free_path_along_worst_axis_1e-16_ohm_m2": 23.1}, "structure": {"cell": {"a": 4.374, "c": 4.045}, "sites": [["Nb", "1a", 0, 0, 0], ["Ag", "1c", 0.5, 0.5, 0], ["In", "2e", 0, 0.5, 0.5]], "relaxed_in": "r²SCAN", "starting_structure": "a calculated one from the Alexandria database"}, "ground_state": {"method": "r²SCAN", "program": "dft", "energy_above_hull_meV_per_atom": 81, "magnetic_order": "none"}, "notes_on_the_results": {"notes": ["The plasma frequency is 4.05 eV in the ab plane and 4.25 along c, with a root mean square of 4.12. On their own k-mesh, these sums have 0.25 states per eV and atom at the Fermi level.", "The resistivity times λ is 23.1 × 10⁻¹⁶ Ω m² in the ab plane and 21.9 along c, with a harmonic mean of 22.7."]}, "run_times": {"this_property": ["r²SCAN single point with band energies, 3 runs (4 atoms, 588 k-points): from 6 s (bands at 100 k-points) to 16 s (bands at 320 k-points) on 4 vCPUs (AMD EPYC), summing to 29 s.", "BoltzTraP2, band interpolation and Boltzmann transport, 2 runs (4 atoms, 3 bands): 8 s (100 irreducible k-points) and 9 s (250 irreducible k-points) on 4 vCPUs (Intel Xeon).", "Together these used 3.1 vCPU-minutes."]}}